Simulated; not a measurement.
{"formula": "CrMn2As3", "space_group": "P2/m", "property": "relaxed structure and formation energy", "method": {"name": "r²SCAN", "program": "dft", "known_error": "On magnetic metals in our tests, it missed measured formation enthalpies by 0.08 eV per atom and volumes by 2% on average. Its competing phases and elements may have used any of our builds. Put on one zero, their energies agreed within 0.13 meV per atom in nine of ten, but about one magnetic run in fifty ended in another state."}, "notes": ["A learned potential took the relaxation's first steps, and DFT finished it. No distortion of lower symmetry was looked for, except any that an order of spins or orbitals brings, so the crystal may be unstable against one.", "The hull is built from a list of measured and predicted phases of these elements, in the same method. Most of those were relaxed by a learned potential and then loosely by DFT, which in a few left the potential's cell as it was.", "In our tests the cohesive energies of 22 transition metals missed by 0.4 eV per atom on average, and a compound carries its elements' errors in proportion.", "The states at the Fermi level are averaged over about 0.1 eV.", "A label such as Cr1 counts that element's sites, in the structure's order.", "r²SCAN puts the magnetic metals Cr, Fe and Co too low in energy beside many of their compounds, so one that has been made can seem unstable, most of all where that element is among its competing phases. In our tests, the formation energies of CoSb, Co₂P, Zr₂Co, HfCo₂, FeGe, FeSi and Cr₃Si lay about 0.1 to 0.2 eV per atom above measured ones, but those of Pt's alloys with Cr or Fe (CrPt₃, FePt, FePt₃ and Fe₃Pt) lay about as far below.", "r²SCAN can give a metal moments that are too large, or that the real one lacks, and can choose the wrong order.", "r²SCAN's large moments on Mn made several metals' volumes over 5% too large in our tests."], "caution": "Some of these results are doubtful; see the notes after them.", "structure": {"cell": {"a": 5.839, "b": 3.711, "c": 19.254, "beta": 90.11}, "sites": [["Cr", "1a", 0, 0, 0], ["Cr", "1d", 0.5, 0, 0], ["Cr", "2m", 0.0006, 0, 0.3328], ["Mn", "1f", 0, 0.5, 0.5], ["Mn", "1h", 0.5, 0.5, 0.5], ["Mn", "2m", 0.4993, 0, 0.6672], ["Mn", "2n", 0.0002, 0.5, 0.1648], ["Mn", "2n", 0.4998, 0.5, 0.1664], ["As", "2m", 0.2445, 0, 0.5562], ["As", "2m", 0.2457, 0, 0.222], ["As", "2m", 0.2499, 0, 0.89], ["As", "2n", 0.2467, 0.5, 0.7227], ["As", "2n", 0.2483, 0.5, 0.3882], ["As", "2n", 0.2511, 0.5, 0.0545]], "relaxed_in": "r²SCAN", "before_relaxation": {"source": "a calculated one from the Materials Project", "space_group": "Pm", "cell": {"a": 5.573, "b": 3.435, "c": 18.27, "beta": 90.12}, "sites": [["Cr", "1a", 0, 0, 0], ["Cr", "1a", 0.0004, 0, 0.3323], ["Cr", "1a", 0.0005, 0, 0.6663], ["Cr", "1a", 0.5012, 0, 0.7032], ["Mn", "1a", 0.4994, 0, 0.0382], ["Mn", "1a", 0.4991, 0, 0.3704], ["Mn", "1b", 0.493, 0.5, 0.4978], ["Mn", "1b", 0.4936, 0.5, 0.1658], ["Mn", "1b", 0.4936, 0.5, 0.8344], ["Mn", "1b", 0.9931, 0.5, 0.536], ["Mn", "1b", 0.9944, 0.5, 0.2041], ["Mn", "1b", 0.9945, 0.5, 0.8704], ["As", "1a", 0.195, 0, 0.1288], ["As", "1a", 0.1947, 0, 0.4609], ["As", "1a", 0.1975, 0, 0.7956], ["As", "1a", 0.6952, 0, 0.9082], ["As", "1a", 0.6961, 0, 0.2408], ["As", "1a", 0.6968, 0, 0.5742], ["As", "1b", 0.295, 0.5, 0.6275], ["As", "1b", 0.2997, 0.5, 0.2942], ["As", "1b", 0.3005, 0.5, 0.9616], ["As", "1b", 0.796, 0.5, 0.075], ["As", "1b", 0.7965, 0.5, 0.4069], ["As", "1b", 0.7962, 0.5, 0.7421]]}}, "values": {"formation_energy_eV_per_atom": -0.43, "energy_above_hull_meV_per_atom": 10, "cohesive_energy_eV_per_atom": 3.52, "band_gap_eV": 0.0, "states_at_fermi_level_per_eV_per_atom": 0.4, "unenhanced_sommerfeld_coefficient_mJ_per_K2_per_mol_of_atoms": 0.94, "density_g_per_cm3": 6.16, "volume_Å3_per_atom": 17.38, "magnetic_order": "ferromagnetic", "kind_of_order_is_decided_in_this_method": true, "net_moment_μB_per_formula_unit": 10.56, "dimensions_of_bonding": 3, "is_polar": false, "nearest_neighbours_Å": {"Cr–As": 2.57, "Mn–As": 2.58}, "neighbours": {"Cr1 and Cr2": "6 As at 2.57 to 2.59 Å and 2 Cr at 2.92 Å [CrAs₆ octahedron]", "Cr3": "6 As (2 at 2.57 and 4 at 2.58 Å) and 2 Mn at 2.92 Å [CrAs₆ octahedron]", "Mn1, Mn4 and Mn5": "6 As at 2.58 to 2.61 Å and 2 Mn at 2.92 Å [MnAs₆ octahedron]", "Mn2": "6 As (2 at 2.60 and 4 at 2.62 Å) and 2 Mn at 2.92 Å [MnAs₆ octahedron]", "Mn3": "6 As at 2.60 Å and 2 Cr at 2.92 Å [MnAs₆ octahedron]", "As1 and As2": "1 Cr at 2.57 Å and 5 Mn at 2.58 to 2.62 Å", "As3, As4 and As5": "2 Cr at 2.57 to 2.58 Å and 4 Mn at 2.58 to 2.61 Å", "As6": "2 Mn at 2.58 and 2.59 Å and 4 Cr (2 at 2.58 and 2 at 2.59 Å)"}, "lowest_mixture_of_other_formulas": [{"formula": "CrMnAs2", "space_group": "Pnnm", "share_of_atoms": 0.667, "formation_energy_eV_per_atom": -0.437, "structure_is_from": "OQMD"}, {"formula": "MnAs", "space_group": "P6_3/mmc", "share_of_atoms": 0.333, "formation_energy_eV_per_atom": -0.446, "structure_is_from": "the Materials Project"}], "energy_above_that_mixture_meV_per_atom": 10}, "notes_on_the_results": {"notes": ["The crystal's relaxation moved far from the starting structure.", "The crystal's relaxation began in space group Pm with 24 atoms in the primitive cell, and ended within 0.03 Å of the higher symmetry of space group P2/m.", "Through their 6 As, Cr1 and Cr2 each share faces with 2 Cr, edges with 2 Cr and 4 Mn, and corners with 4 Cr (Cr–As–Cr 132°) and 8 Mn. Through its 6 As, Cr3 shares faces with 2 Mn, edges with 2 Cr and 4 Mn, and corners with 12 Mn. Through its 6 As, each Mn shares faces with 0 to 2 Cr and 0 to 2 Mn, edges with 0 to 4 Cr and 2 to 6 Mn, and corners with 0 to 8 Cr and 4 to 12 Mn (Mn–As–Mn 131 to 132°).", "The formation energy is relative to antiferromagnetic bcc Cr, antiferromagnetic δ-Mn (lower in r²SCAN than its usual form) and black As (not its usual form).", "No other structure of this formula was found to lie lower."]}, "run_times": {"relaxation_and_ground_state": ["The learned potential PET-OMat, first guess at the structure, which DFT may not use (24 atoms): 13 s on 4 vCPUs (AMD EPYC).", "r²SCAN single point, 64 runs (spin-polarised): from 21 s (24 atoms, 108 k-points, light settings) to 2.2 min (48 atoms, 63 k-points, light settings) on 16 vCPUs, summing to 71 min.", "r²SCAN relaxation (24 atoms, 112 k-points, spin-polarised, 8 steps): 11 s on one H100 GPU.", "r²SCAN relaxation, 7 runs (spin-polarised): from 98 s (24 atoms, 96 k-points, 5 steps) to 5.6 min (48 atoms, 50 k-points, 6 steps) on 16 vCPUs, summing to 23 min.", "r²SCAN single point with band energies (24 atoms, 220 k-points, bands at 159 k-points, spin-polarised): 4.2 min on 16 vCPUs (Intel Xeon).", "Together these used 26 vCPU-hours and 11 s of an H100."]}}